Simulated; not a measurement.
{"formula": "Na2Mn2SnS6", "space_group": "C2/m", "property": "altermagnetism and spin splitting", "method": {"name": "r²SCAN", "program": "dft", "known_error": "Its classing of a given order agreed with a second analysis for all 137 antiferromagnets in our tests, so it is as sure as the calculated order and structure."}, "notes": ["The values leave out spin–orbit coupling.", "The remaining notes are on the crystal's structure and ground state.", "r²SCAN can choose the wrong magnetic order, or give one to a crystal that really has none."], "caution": "The crystal's structure or ground state is in some doubt; see the notes after the results.", "values": {"is_altermagnet": false, "largest_spin_moment_within_a_sphere_μB": 3.66}, "structure": {"cell": {"a": 6.578, "b": 10.52, "c": 7.125, "beta": 108.86}, "sites": [["Na", "4g", 0, 0.1719, 0], ["Mn", "4h", 0, 0.3347, 0.5], ["Sn", "2c", 0, 0, 0.5], ["S", "4i", 0.2828, 0, 0.3049], ["S", "8j", 0.2127, 0.1767, 0.7089]], "relaxed_in": "r²SCAN", "starting_structure": "a calculated one from the Alexandria database"}, "ground_state": {"method": "r²SCAN", "program": "dft", "energy_above_hull_meV_per_atom": 12, "magnetic_order": "antiferromagnetic"}, "notes_on_the_results": {"notes": ["In the calculated order, spins are opposed in all of the Mn–Mn pairs at 3.48 Å and in all at 3.74 Å. The real crystal's pattern can be another.", "It isn't an altermagnet, since a translation takes one spin's atoms to the other's, which makes the two spins' bands the same at every k-point. None of the orders that were searched is one.", "The remaining notes are on the crystal's structure and ground state.", "Without a U, the gap in r²SCAN of a compound with moments on an open d shell can be several times too narrow."]}}